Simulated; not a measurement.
{"title": "A matched pair for the selective deposition of Ru: Ru(tmm)(CO)₃, with butanal as the inhibitor, on Ru(0001) and on TiO₂", "precursor": "Ru(tmm)(CO)₃ [tricarbonyl(trimethylenemethane)ruthenium]", "inhibitor": "butanal", "co-reactant": "H₂ [hydrogen]", "series": ["Selective deposition: Ru(tmm)(CO)₃ [tricarbonyl(trimethylenemethane)ruthenium], after each inhibitor, on two surfaces. The first is bare Ru(0001), and the second is amorphous TiO₂ with 4.1 OH per nm²", "Selective deposition: Ru(tmm)(CO)₃ [tricarbonyl(trimethylenemethane)ruthenium], after butanal, on two surfaces. The first is bare Ru(0001), and the second is each member in turn"], "method": "Plane-wave PAW DFT, on periodic slabs. Learned potentials quenched any glass and proposed the poses and paths, and r²SCAN+rVV10 refined the lowest, so it gives the structures, bond lengths and charges. The other functionals' energies are single points on those structures, with hybrids only where the slab has a gap. A lower pose or path may exist, and only a few sorts of first reaction were searched. On a layer those were up to three sorts at what is left of the surface, and one attack on the inhibitor.", "known_errors": "Such calculations failed our test of whether they predict a measured selectivity. A kinetic rule, which we fixed beforehand, turned their energies into a call of growth on one surface, on the other, or with no selectivity. It was right for 22 of 50 published cases (44%), where always saying “no selectivity” is right for 25. Of the 25 selective cases it got 6 and had 3 backwards, and it called 9 of the other 25 selective. Where all the functionals agreed it was right for 19 of 38. On 24 further cases it got 11, as does that same guess. This tests the slabs, the energies and that rule together, and says nothing of any one energy's accuracy. The simpler comparisons of rates that are given here weren't tested themselves, and neither they nor the methods' agreement should be read as a forecast of whether or where a film grows. Each surface is one small, ideal patch, which is taken to stay as it is. A rate is that of the most reactive site that was found, however scarce, so a face with few such sites can seem as reactive as one with many. Steps, grain boundaries, dirt, later reactions, the precursor's decomposition in the gas and the growth of nuclei are left out, so a ratio of first steps' rates isn't a film's selectivity. This method's transition states missed our check against measurements: r²SCAN+rVV10 put 18 of 19, mostly of small molecules on silicon and metals, lower against the gas than experiments do, and was off by 0.38 eV on average (76% of their mean size, or 3.7 decades in a rate at 250 °C), and rev-vdW-DF2 by 0.30 eV (59%). A second check judged r²SCAN+rVV10's mean errors by pass marks that we fixed beforehand. Its measurements are mostly of small molecules, and its desorptions mostly of weakly bound ones, near 200 K. The 55 free-energy barriers to desorption from metals were 22% off, mostly too high, which passes, but is no better than guessing one value for all (rev-vdW-DF2 was 30% off, mostly too low, and misses). Without Au and Ag r²SCAN+rVV10's error is 32%, which would miss. The 31 on bare oxides and graphite were 18% off, which passes (rev-vdW-DF2 was 29% off, and misses). The 20 prefactors of desorption were 1.5 decades off, mostly too high, which only just passes, but is no better than guessing one value for all. The 16 free-energy barriers to a first reaction on metals were 26% off, mostly too low, which misses (rev-vdW-DF2 was 26% off, mostly too low, and misses). The 14 free-energy barriers to a layer's decomposition on metals were 51% off, mostly too high, which misses, and is no better than guessing one value for all (rev-vdW-DF2 was 50% off, and misses). The worst was four times too high, in a perfect layer that left its fragments no free site, and 3 more layers gave no value. The 10 chances that a precursor reacts at a collision were 4.2 decades off, too high in 8, which misses, and is no better than guessing one value for all (rev-vdW-DF2 was 4.0 decades off, too high in 8, and misses). About half of those references are our estimates from the dose that saturates a face, whereas the calculation is for its best site. The 12 chances that H₂ or CH₄ reacts at a collision with a metal were 1.6 decades off, too high in 12, which passes (rev-vdW-DF2 was 1.0 decades off, too high in 10, and passes). The 43 full layers' densities were 27% off, which misses. On metals the outcome was right for 42 of 43 molecules that react on heating, and 18 of 27 that leave whole, which misses. Another 5 of its slowest cases hadn't ended. No rate was checked for a precursor of Mo, Ru or Hf, on a native oxide, or for any precursor on a layer.", "definitions": "Energies are electronic ones, in eV, with no zero-point term. A binding energy, a top and a reaction energy count from the surface and the molecule apart, and are negative where they lie lower. A reaction's top is its highest saddle, or what stands in for one, and its products may lie higher still. Its barrier is that top above the whole molecule's bound state, as it's given. No barrier was searched between that state and the gas or a path's start, so the desorption barrier is taken as the binding's size. A reaction's values are those of the site where its path was followed, and its product may lie lower at another. A table of the fastest reaction's rates takes each method's own fastest at each temperature. But on a layer each reaction's way in from the gas was followed too, and gives the top where it's the harder step. A layer's loss counts from the intact layer, with any co-reactant apart. It's that of one of the better-held molecules, so a weaker one may go sooner, and the last ones later. A method that has no value for it is given r²SCAN+rVV10's in the fates. Those and the uptakes are a freshly dosed layer's, before any co-reactant. A star marks what is bound to the surface, and ·H a molecule or ligand that has taken up a hydrogen.", "rates": {"about": "Rates are by transition-state theory, from each named method's energies on r²SCAN+rVV10's structures, with a value for each temperature. The spread is the range of the methods' logarithms. rev-vdW-DF2 and optB88-vdW are close kin, so their agreement shows little. Gases are ideal, with their translation, rigid rotation, symmetry number and spin. Calculated vibrations are r²SCAN+rVV10's harmonic ones, of the whole molecule and of the surface's light atoms that it engages. A small imaginary one counts as real, and any under 50 cm⁻¹ is raised to that. Estimated vibrations come from a rule of ours, which turns a gas's rigid motions into soft vibrations and is fitted to calculated ones, so their prefactors are only typical ones. On 919 calculated states, most of them outside that fit, it misses the free energy's thermal part by 12% on average (about 13-fold in a rate at 280 °C), and by far more with bulky ligands, so it's shifted to match a like calculated state where there is one. For a bulky precursor that is bonded or reacting on an insulator's layer, that shift instead comes from fits of ours to how tightly its structure is held, made on about 4,000 calculated states. With each face left out in turn, they miss those states' thermal part by 5% on average (about threefold in a rate at 250 °C). They're less sure in the most crowded states, and at a top that is no saddle. On a conductor's layer the same fits are used, and are less sure, since they were made on insulators. They're corrected there by half of their mean miss on the clean face, for that precursor or else for others. Every site is taken to cover 0.2 nm², to match the calculated one, to ignore its neighbours and to trap each molecule that strikes it while it's empty. Desorption follows from that by detailed balance. “At once” marks a constant over kT/h, about 10¹³ s⁻¹, where this theory fails and no spread is given. A reaction's rate is how fast an unreacted site is converted for good, if that were its only reaction. A product can fall back until its by-product leaves, or until a further step uses it up, which is assumed to take a second. Only the time that a site spends unreacted is counted, so a rate can exceed that step's. A layer's group that leaves as a molecule counts as lost only once it's in the gas. An H atom that splits off an arriving molecule on a metal is assumed not to return. The rate includes the wait for a molecule, so it can't exceed the collisions, and methods that all reach that limit may still differ on the barrier. Tunnelling, other conformers and a weakly bound molecule's free gliding are left out, so the spread isn't the whole error. These are single steps on an ideal face, and not rates of growth.", "celsius": [150, 250, 350], "pressures_Pa": {"precursor": 10, "inhibitor": 100, "co-reactant": 100}}, "surfaces": {"Ru(0001)": {"is": "bare Ru(0001)", "work_function_eV": {"r²SCAN+rVV10": 5.15}}, "TiO₂": {"is": "amorphous TiO₂ with 4.1 OH per nm²", "note": "This is one patch of 1.5 nm² of one glass, whose sites differ from each other and from other patches'. It has a hollow about 5 Å deep. In r²SCAN+rVV10 its three water molecules gain 1.35, 1.05 and 0.44 eV in turn, so the last is too weakly bound to stay even in moist air, and the second would probably desorb in a hot, dry reactor.", "slab's_band_edges_from_the_vacuum_eV": {"r²SCAN+rVV10": {"highest_filled": -7.81, "lowest_empty": -4.6}, "HSE06-D3(BJ)": {"highest_filled": -8.55, "lowest_empty": -4.15}}}}, "precursor_on_the_clean_surfaces": {"Ru(0001)": {"cell": "1.01 nm², 64 atoms before the gas, 3×3 k-points and 540 eV", "doubts": ["Some of these results are doubtful; see the notes after them."], "whole_molecule": {"held_by": "10 bonds between its C and the face's Ru, 3 bonds between its Ru and the face's Ru and 1 bond between its O and the face's Ru", "shortest_distances_Å": {"its C to the face's Ru": 2.0, "its Ru to the face's Ru": 2.66, "its O to the face's Ru": 2.19}, "its_most_stretched_bond": "Ru–C, by 61%", "bader_charge_of_the_bound_molecule_e": -1.39, "binding_energy_eV": {"r²SCAN+rVV10": -4.17, "rev-vdW-DF2": -3.54, "optB88-vdW": -3.2, "spread": "0.97 eV (23%)"}, "vibrations": "calculated", "desorption": {"log10_prefactor_per_second_at_250_C": 18.9, "log10_rate_constant_per_second": {"r²SCAN+rVV10": [-32.3, -22.5, -15.8], "rev-vdW-DF2": [-24.7, -16.3, -10.7], "optB88-vdW": [-20.7, -13.1, -8.0], "spread": [11.6, 9.4, 7.8]}}}, "fastest_reaction_by_r²SCAN+rVV10_at_250_C": {"equation": "Ru(tmm)(CO)₃ → C₇H₅O₃Ru* + H*, by C–H scission", "doubts": ["Its top is the highest structure on the lowest way through all that DFT's search calculated, and may be no true saddle.", "Some of these results are doubtful; see the notes after them."], "sort": "scission of one of its C–H bonds", "lengths_at_its_top_Å": {"C–H, parting": 1.57}, "bader_charge_of_the_gas's_atoms_at_its_end_e": -1.74, "reaction_energy_eV": {"r²SCAN+rVV10": -4.55, "rev-vdW-DF2": -3.88, "optB88-vdW": -3.49, "spread": "1.06 eV (23%)"}, "vibrations": "calculated", "log10_prefactor_per_second_at_250_C": 13.1, "notes_on_the_results": {"doubts": ["An approximate top stands in for its transition state, so its rate is rough."]}}, "other_reactions": [{"equation": "Ru(tmm)(CO)₃ → Ru(tmm)(CO)₂* + CO*", "doubts": ["Some of these results are doubtful; see the notes after them."], "r²SCAN+rVV10": {"reaction_energy_eV": -4.26}, "notes_on_the_results": {"doubts": ["At 250 °C its product mostly falls back.", "Its top has no imaginary vibration among the atoms that were moved, so it's very flat, or needs more of the face to move.", "Its reaction energy is that of a lower form of the product, to which no way was calculated."]}}], "notes_on_the_results": {"doubts": ["The bound molecule has a bond far longer than in the gas (Ru–C, by 61%), so it's only loosely called whole. Its binding, and the barriers that count from it, are those of a molecule that has already opened or partly come apart."]}}, "TiO₂": {"whole_molecule": {"held_by": "1 hydrogen bond between its O and the face's H", "shortest_distances_Å": {"its O to the face's H": 2.29}, "bader_charge_of_the_bound_molecule_e": 0.0, "binding_energy_eV": {"r²SCAN+rVV10": -0.84, "rev-vdW-DF2": -0.67, "optB88-vdW": -0.98, "HSE06-D3(BJ)": -1.03, "ωB97M-V": -0.87, "spread": "0.36 eV (43%)"}, "vibrations": "calculated", "desorption": {"log10_prefactor_per_second_at_250_C": 17.2, "log10_rate_constant_per_second": {"r²SCAN+rVV10": [8.5, 10.2, 11.3], "rev-vdW-DF2": [10.5, 11.8, 12.6], "optB88-vdW": [6.8, 8.8, 10.1], "HSE06-D3(BJ)": [6.3, 8.4, 9.8], "ωB97M-V": [8.1, 9.9, 11.0], "spread": [4.2, 3.4, 2.8]}}}, "fastest_reaction_by_r²SCAN+rVV10_at_250_C": {"equation": "O–H* + Ru(tmm)(CO)₃ → O–Ru(CO)₃(tmm·H)*", "doubts": ["Some of these results are doubtful; see the notes after them."], "sort": "addition of the face's O–H to its tmm ligand and its Ru", "lengths_at_its_top_Å": {"O–H, parting": 0.98, "H–C, forming": 2.0, "Ru–O, forming": 2.68}, "bader_charge_of_the_gas's_atoms_at_its_end_e": 0.75, "reaction_energy_eV": {"r²SCAN+rVV10": -1.5, "rev-vdW-DF2": -1.31, "optB88-vdW": -1.67, "HSE06-D3(BJ)": -1.63, "spread": "0.36 eV (24%)"}, "vibrations": "calculated", "log10_prefactor_per_second_at_250_C": 12.4, "notes_on_the_results": {"doubts": ["Its reaction energy is that of a lower form of the product, to which no way was calculated."]}}, "other_reactions": [{"equation": "Ru(tmm)(CO)₃ → Ru(tmm)(CO)₂* + CO", "doubts": ["Some of these results are doubtful; see the notes after them."], "r²SCAN+rVV10": {"reaction_energy_with_the_by_product_in_the_gas_eV": 0.86, "the_same_with_the_product_settled_to_a_lower_form_which_the_rates_do_not_use_eV": 0.73}, "notes_on_the_results": {"doubts": ["Another proposed path, which might be lower, came to nothing in DFT."]}}]}}, "inhibitor_on_the_clean_surfaces": {"Ru(0001)": {"cell": "1.01 nm², 64 atoms before the gas, 3×3 k-points and 540 eV", "whole_molecule": {"held_by": "2 bonds between its C and the face's Ru, 2 bonds between its O and the face's Ru and 1 bond between its H and the face's Ru", "shortest_distances_Å": {"its C to the face's Ru": 2.16, "its O to the face's Ru": 2.12, "its H to the face's Ru": 1.82}, "its_most_stretched_bond": "C–O, by 12%", "bader_charge_of_the_bound_molecule_e": -0.56, "binding_energy_eV": {"r²SCAN+rVV10": -1.67, "rev-vdW-DF2": -1.35, "optB88-vdW": -1.28, "spread": "0.39 eV (23%)"}, "vibrations": "calculated", "desorption": {"log10_prefactor_per_second_at_250_C": 18.3, "log10_rate_constant_per_second": {"r²SCAN+rVV10": [-1.5, 2.3, 4.8], "rev-vdW-DF2": [2.2, 5.3, 7.4], "optB88-vdW": [3.1, 6.0, 8.0], "spread": [4.6, 3.7, 3.2]}}}, "fastest_reaction_by_r²SCAN+rVV10_at_250_C": {"equation": "butanal → C₄H₇O* + H*, by C–H scission", "doubts": ["Some of these results are doubtful; see the notes after them."], "sort": "scission of one of its C–H bonds", "lengths_at_its_top_Å": {"C–H, parting": 1.49}, "bader_charge_of_the_gas's_atoms_at_its_end_e": -0.89, "vibrations": "calculated", "log10_prefactor_per_second_at_250_C": 13.0, "notes_on_the_results": {"doubts": ["Its reaction energy is that of a lower form of the product, to which no way was calculated."]}}}}, "inhibitor_layers": {"Ru(0001)": {"form": "a layer of C₄H₇O from butanal, held by C–Ru and O–Ru bonds (butanal → C₄H₇O* + ½ H₂)", "molecules_in_the_cell": 6, "molecules_per_nm2": 3.8, "height_Å": 4.8, "bonds_to_the_face": {"C–Ru": {"for_each_molecule": 3.0, "mean_Å": 2.32}, "O–Ru": {"for_each_molecule": 1.5, "mean_Å": 2.18}}, "share_of_the_face_hidden_from_above": 0.96, "widest_opening_from_above_Å": 0.7, "widest_opening_with_one_missing_Å": 2.8, "energy_of_adding_the_first_eV": {"r²SCAN+rVV10": -1.62, "rev-vdW-DF2": -1.35, "optB88-vdW": -1.27, "spread": "0.35 eV (22%)"}}, "TiO₂": {"no_layer": "No layer was built, since by r²SCAN+rVV10 the whole molecule leaves within a second even at 100 °C, and no reaction that was found would leave a lasting product within an hour at 1 kPa and up to 400 °C."}}, "precursor_on_a_full_layer": {"Ru(0001)": {"cell": "1.57 nm², with 172 atoms in the slab and its layer, 2×2 k-points and a cutoff of 540 eV", "whole_molecule": {"held_by": "no bond or hydrogen bond, going by distances", "shortest_distances_Å": {"its C to an inhibitor's H": 2.59}, "height_of_its_Ru_above_the_undisturbed_layer's_highest_heavy_atom_Å": 2.3, "bader_charge_of_the_bound_molecule_e": 0.0, "binding_energy_eV": {"r²SCAN+rVV10": -0.61, "rev-vdW-DF2": -0.52, "optB88-vdW": -0.73, "spread": "0.21 eV (34%)"}, "vibrations": "estimated", "desorption": {"log10_prefactor_per_second_at_250_C": 17.6, "log10_rate_constant_per_second": {"r²SCAN+rVV10": [11.6, 12.8, "at once"], "rev-vdW-DF2": [12.7, "at once", "at once"], "optB88-vdW": [10.2, 11.6, 12.5], "spread": [2.5, null, null]}}}, "fastest_reaction_by_r²SCAN+rVV10_at_250_C": {"equation": "Ru(tmm)(CO)₃ → C₇H₅O₃Ru* + H*, by C–H scission", "doubts": ["Some of these results are doubtful; see the notes after them."], "sort": "scission of one of its C–H bonds", "lengths_at_its_top_Å": {"C–H, parting": 1.5}, "reaction_energy_eV": {"r²SCAN+rVV10": -0.15, "rev-vdW-DF2": 0.04, "optB88-vdW": -0.23, "spread": "0.27 eV (180%)"}, "vibrations": "estimated", "log10_prefactor_per_second_at_250_C": 11.3, "notes_on_the_results": {"doubts": ["By r²SCAN+rVV10 at 250 °C its H could return within a second, so its rate holds only if that H is carried off.", "The search moved inhibitors by up to 3.9 Å across the face, and the energies include that. No barrier to those moves was calculated, so the layer may block more than this shows."]}}}}, "precursor_on_a_layer_with_one_molecule_missing": {"Ru(0001)": {"cell": "1.57 nm², with 160 atoms in the slab and its layer, 2×2 k-points and a cutoff of 540 eV", "whole_molecule": {"held_by": "no bond or hydrogen bond, going by distances", "shortest_distances_Å": {"its O to the face's Ru": 2.44}, "height_of_its_Ru_above_the_undisturbed_layer's_highest_heavy_atom_Å": 0.9, "bader_charge_of_the_bound_molecule_e": -0.04, "binding_energy_eV": {"r²SCAN+rVV10": -0.65, "rev-vdW-DF2": -0.35, "optB88-vdW": -0.63, "spread": "0.30 eV (46%)"}, "vibrations": "estimated", "desorption": {"log10_prefactor_per_second_at_250_C": 17.6, "log10_rate_constant_per_second": {"r²SCAN+rVV10": [11.2, 12.4, "at once"], "rev-vdW-DF2": ["at once", "at once", "at once"], "optB88-vdW": [11.4, 12.6, "at once"]}}}, "other_reactions": [{"equation": "Ru(tmm)(CO)₃ → C₇H₅O₃Ru* + H*, by C–H scission", "doubts": ["Some of these results are doubtful; see the notes after them."], "r²SCAN+rVV10": {"reaction_energy_eV": -1.01}, "notes_on_the_results": {"doubts": ["Its saddle wasn't followed down to the reactants and the products.", "The search moved inhibitors by up to 2.4 Å across the face, and the energies include that. No barrier to those moves was calculated, so the layer may block more than this shows."]}}]}}, "comparison": {"about": "These are calculated steps on ideal slabs, and no forecast of whether or where a film grows, even where the methods agree. A rule that we built on such steps called 22 of 50 published cases of selective deposition rightly (44%), where always saying “no selectivity” gets 25. What follows comes from the same states as the rates above. The precursor's uptake is how often an empty site gains it for at least a second. Where the bound molecule stays that long, every collision is assumed to count, less any that a calculated saddle before that state turns back. Otherwise it's the collisions times the chance of its likeliest reaction that leaves its central atom there. It has a range where a product can fall back or carry that atom off, or where the whole molecule, if it ignored its neighbours, would fill most sites but leaves within a second, as the further step that uses that state up takes a second or no time. Where r²SCAN+rVV10 has a by-product leave within that second, its calculated exit is the further step, and gives no range. By our own criterion the inhibitor stays where a lone molecule takes the layer's form within 100 s at 100 Pa, and then can't return to the gas within a second. A form that loses an H to a metal, or an acidic one to a bare metallic nitride's N or a metal's adsorbed O (whose hop to the metal is assumed), stays instead unless it's over 0.2 eV uphill in free energy, with that H adsorbed or gone as H₂ at 0.1 Pa, and always where we lack the H's energy. The layer is then taken to be complete, unless heat removes one of its molecules, or takes one over the top of a scission on a metal (other than a β hydrogen's), within a second, which may only thin it, and the precursor then has no rate. Nor has it where a form that wouldn't last crosses such a top, or loses one of two fragments other than H, sooner than it returns to the gas. Otherwise, where no form stays the surface is taken to be clean, though a few molecules may still break there, and where only another form does, whose layer wasn't calculated, the precursor has no rate. A layer is full by our own cut-off on what a further molecule gains, and a missing molecule's site is as it was before the inhibitor came. Further bonds, cross-links and reactions of a molecule's leftover ligands are left out, and only a few sorts of loss were searched. A form that has given off a by-product is assumed not to return, though on a hydroxylated oxide it might, by taking a neighbouring OH's proton.", "the_inhibitor's_fate": {"Ru(0001)": {"note": "These leave out its decomposition, which has no calculated rate.", "r²SCAN+rVV10": ["stays unless it decomposes", "stays unless it decomposes", "stays unless it decomposes"], "rev-vdW-DF2": ["stays unless it decomposes", "stays unless it decomposes", "stays unless it decomposes"], "optB88-vdW": ["stays unless it decomposes", "stays unless it decomposes", "stays unless it decomposes"]}, "TiO₂": {"r²SCAN+rVV10": ["doesn't stay", "doesn't stay", "doesn't stay"], "rev-vdW-DF2": ["doesn't stay", "doesn't stay", "doesn't stay"], "optB88-vdW": ["doesn't stay", "doesn't stay", "doesn't stay"], "HSE06-D3(BJ)": ["doesn't stay", "doesn't stay", "doesn't stay"], "ωB97M-V": ["doesn't stay", "doesn't stay", "doesn't stay"]}}, "log10_of_the_precursor's_uptake_on_Ru(0001)_over_that_on_TiO₂": {"without the inhibitor": {"r²SCAN+rVV10": [9.1, 8.3, 7.8], "rev-vdW-DF2": [9.9, 8.9, 8.8], "optB88-vdW": [6.9, 6.5, 6.3], "spread": [3.0, 2.4, 2.5]}}, "at_250_C": {"the inhibitor": "By r²SCAN+rVV10, on Ru(0001) the inhibitor stays unless it decomposes, and on TiO₂ it doesn't stay. On Ru(0001) no rate is given for the layer's loss by heat or H₂. On TiO₂ the inhibitor might stay by a reaction that was only partly calculated. The film's own surface is like Ru(0001), so in this model further doses of the inhibitor would fare on the film as they do there.", "without the inhibitor": "By r²SCAN+rVV10, on Ru(0001) the precursor binds by 4.2 eV and stays, and is assumed to be taken up at every collision, which is an upper limit, as any barrier on its way in is left out. On Ru(0001) its bound state already has a bond far longer than in the gas, and so is partly reacted. On TiO₂ the precursor is taken up by reacting (O–H* + Ru(tmm)(CO)₃ → O–Ru(CO)₃(tmm·H)*), at about 10^-4 s⁻¹. Its calculated uptake is at least tenfold faster on Ru(0001) by all 3 methods."}}, "run_times": {"about": "Measured hours of all the calculations that this pair draws on, most of which other records share. A card is a GPU.", "programs": ["dft", "dft", "PET-MAD-S 1.6.0", "simple-dftd3 1.7"], "r²SCAN+rVV10": {"core_hours": 2025.2}, "rev-vdW-DF2": {"core_hours": 320.01}, "optB88-vdW": {"core_hours": 264.54}, "HSE06-D3(BJ)": {"core_hours": 3.99, "card_hours": 0.15}, "ωB97M-V": {"core_hours": 11.19, "card_hours": 0.21}, "searches, and other runs": {"core_hours": 635.65, "card_hours": 0.37}}}